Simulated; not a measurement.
{"formula": "Ba4AuBi2", "space_group": "R-3m", "property": "optical response and colour of a metal", "method": {"name": "r²SCAN+rVV10", "program": "dft", "known_error": "In our tests on 21 metals, its reflectance near 633 nm missed the measured one by 4 percentage points in the median, but by 19 to 28 in copper, TiN and AuAl₂, and in an earlier test by 38 in VN."}, "notes": ["The spectrum is that of independent particles, without local fields or spin–orbit coupling. The free electrons' damping isn't calculated, but taken as 0.1 eV. The transitions between bands are smeared by 0.1 eV, and their lifetimes, which would smooth peaks and dips, are left out.", "A reflectance is a flat surface's at normal incidence, and the colour is that of its mirror reflection in daylight. They and ε are means over polarisations. The film is free-standing and has that mean ε, and the sunlight is AM1.5G. The sphere is far smaller than the wavelength, and a value for a range is a mean over photon energy.", "The lowest plasmon is taken as the first energy at which ε₁ rises through zero with an ε₂ under 2, or under 5 if that zero is sharp. The strongest peak of energy loss can lie far higher. Over 8 eV ε₁ often grazes zero, so the plasmon can be many eV wide, and another zero could have counted. Its energy hasn't been tested against measurement."], "values": {"unscreened_plasma_energy_of_free_electrons_eV": 1.96, "polarisation_of_plasmon_and_onset": "none, as they are those of the mean ε", "lowest_plasmon_eV": 9.08, "interband_onset_eV": null, "reflectance_percent": {"450 nm": 50, "550 nm": 41, "633 nm": 34, "650 nm": 33}, "permittivity_at_633_nm": {"ε1": 12, "ε2": 6.4}, "interband_ε2": {"0.5 eV": 12, "0.75 eV": 9.4, "1 eV": 5.3, "1.25 eV": 3.6, "1.5 eV": 4.4, "2 eV": 6.8, "3 eV": 12, "5 eV": 8.0}, "colour_CIELAB": {"L*": 70, "a*": -3, "b*": -10, "C*": 10}, "sunlight_absorbed_by_an_opaque_piece_percent": 64, "daylight_through_a_10_nm_film_percent": 33, "width_of_hyperbolic_range_eV": 0.0, "absorption_of_a_small_sphere_in_water_um2_per_um3": {"400 to 700 nm": 12, "700 to 1350 nm": 4.7}, "mean_interband_ε2_from_800_to_2500_nm": 6.3}, "structure": {"cell": {"a": 5.877, "c": 28.832}, "sites": [["Ba", "6c", 0, 0, 0.1207], ["Ba", "6c", 0, 0, 0.3705], ["Au", "3a", 0, 0, 0], ["Bi", "6c", 0, 0, 0.246]], "relaxed_in": "r²SCAN+rVV10", "starting_structure": "a calculated one from the Alexandria database"}, "ground_state": {"method": "r²SCAN+rVV10", "program": "dft", "energy_above_hull_meV_per_atom": 62, "magnetic_order": "none"}, "notes_on_the_results": {"notes": ["The free electrons' plasma energy is 1.96 eV (1.9 across c and 2.0 along c). The mean ε₁ first rises through zero at 0.56 eV, but with an ε₂ of 13 that is too damped to count as a plasmon. The lowest zero that is sharp, or has little loss, is the plasmon at 9.08 eV.", "Up to 8 eV, the mean ε₂ of the transitions between bands has local peaks of 18 at 2.6 eV and 8.9 at 5.2 eV. It is already over 1 at 0.3 eV, the lowest energy that is looked at, so no onset is given. A clear window, in which it stays under 1 just above the plasmon, is looked for only where the plasmon lies under 5 eV.", "Between 0.5 and 5 eV, a small sphere of it in water absorbs with its most prominent peak at 3.51 eV, where its cross-section for each volume is 55 μm² per μm³ and ε is −1.3 + 5.5i for the polarisation that absorbs most. The sphere's plasmon needs ε₁ near −3.5 and a small ε₂.", "From 3.72 eV to 3.86 eV, ε₁ is negative for one polarisation and positive for another, and that is the widest of several such stretches. But to count as hyperbolic it has to be larger in size than ε₂ in both, and no such range is 0.05 eV wide. Within that stretch it comes nearest at 3.81 eV, where ε is 0.51 + 5.0i across c and −0.46 + 5.0i along c."]}, "run_times": {"this_property": ["r²SCAN+rVV10 single point with independent-particle optics (7 atoms, 256 k-points, 141 bands, k·p interpolation between the k-points): 71 s on 4 vCPUs (AMD EPYC)."]}}